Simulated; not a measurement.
{"material": "amorphous SiO₂/largely crystalline HfO₂ with an oxide layer of 75% Zr and 25% Dy", "family": "dipole layers between amorphous silica and largely crystalline hafnia", "design": {"dopant": "Dy", "codopant": "Zr", "share": 75}, "added_cations_1e14_per_cm2": {"Dy": 1.81, "Zr": 5.44}, "method": "Learned potentials made this structure. NEP89 quenched the two films, and PET-MAD relaxed them, and then, with every mass set to 25 u, melted the middle of the stack at 5000 K, held it at 3200 K for 4.5 ps, cooled it to 1400 K in 9 ps and then to 100 K, and relaxed it. r²SCAN in our DFT code at 500 eV (PAW, Γ point, dipole correction) then relaxed it for up to 12 steps, towards 0.12 eV/Å. Atoms tagged 0 stayed where the potentials put them, and those tagged 2 moved as one body. The undoped stacks' and crystalline oxides' values were calculated beforehand in our DFT code, with the same PAW files. A threshold shift is the vacuum step of a blank, which is the same stack with a layer of HfO₂, less this stack's. The learned potential is poor for open 4f shells, so it melted Y in place of Dy, and only the DFT relaxation tells the two apart. There Dy is trivalent, with its 4f electrons held in the core, so their levels are left out of the gap.", "check_against_measurements": "This method missed its check: for six elements, differences between mean shifts were 0.32 V off, where 0.25 was allowed and predicting no change gives 0.44. That supports a large change's direction, and not its size. The other quantities are unchecked. Measured with Dy alone, in other stacks: about −0.25 V from a 1 nm cap, of which an unknown share reached the interface (Van Elshocht et al., Journal of Vacuum Science and Technology B 27, 209, 2009). No measured shift was compared for Zr.", "limits": "There is no silicon channel, gate metal or fixed charge, and the layer was put at the interface by hand. The potentials have no explicit long-range electrostatics. PET-MAD's energies favour large dipoles more than r²SCAN's do, so it probably exaggerates differences between layers. The slab's free faces can set its gap. The melt's height is fixed by an assumed volume for each oxide, which the added thickness mostly repeats.", "note": "This is one small glass. Its step scatters from glass to glass by 0.6 to 1.2 V, depending on the layer, so only the mean of many is a prediction. A state's shares are as our DFT code divides it among the atoms, and another division would give other shares.", "caution": "Some of these results are doubtful; see the notes after them.", "zero_of_the_shifts": "The blank only adds HfO₂ to HfO₂, which should shift nothing, yet its vacuum step lies 0.26 ± 0.05 V from that of the stack with no layer, for an unknown cause. So the zero of these shifts is unsure by about that much, and those from the blank were mostly more negative than the measured ones. This layer's mean shift is negative from the blank and positive from the stack with no layer, so the calculation doesn't show which way it moves a threshold.", "threshold_shift_of_all_cells_V": {"mean": -0.199, "standard_error": 0.063, "cells": 128, "mean_from_the_stack_with_no_layer": 0.065}, "r2SCAN": {"vacuum_step_hafnia_less_silica_eV": 0.434, "slab_gap_eV": 3.428, "highest_filled_state_shares": {"Si": 0.0, "O": 0.95, "Hf": 0.05, "Dy": 0.0, "Zr": 0.0}, "lowest_empty_state_shares": {"Si": 0.09, "O": 0.49, "Hf": 0.0, "Dy": 0.38, "Zr": 0.04}, "threshold_shift_V": -2.034, "largest_force_left_eV_per_angstrom": 0.111, "dopants": {"Dy": {"effective_coordination_number": 3.97, "oxygen_bond_angstrom": 2.204, "share_of_its_oxygens_on_Si": 0.67, "share_of_its_oxygens_on_Hf": 0.22}, "Zr": {"effective_coordination_number": 4.73, "oxygen_bond_angstrom": 2.036, "share_of_its_oxygens_on_Si": 0.48, "share_of_its_oxygens_on_Hf": 0.44}}, "Si_O_Si_bridges": 41, "oxygens_on_one_Si": 15, "O_O_bonds": 0}, "structure_from_the_learned_potentials": {"cell_angstrom": [10.5, 10.5, 29.0], "elements": "Si Si Si Si O Si O O O O O O O O Si O Si O O O O Si Si O Si O Si Si O Si O Si O O Si O O Si Si O Si O O O Si O Si O O O O O O O O Si O O O Si O O O O O O Si O O O Si O O O O Hf Hf Hf O O Hf O Hf O Hf O O Hf O O Hf Hf O O Hf Hf O O Hf Hf O O O O Hf O O Hf O Hf O O Hf O O O O O O O Hf O O O O Hf Hf O O O O O Hf Hf O O O O O O O O Hf Hf O O Dy O Zr O O O Zr O O O O O Zr Zr O Dy Zr O Zr O O", "tags": "10110101010010101001100110010000001010010001110011011111001011010101111012222222211112211112212111111122111221212121221211121121221112221212222211111111111111111111111", "positions_angstrom": [[8.981, 6.52, 13.805], [0.029, 0.477, 6.215], [5.738, 1.217, 10.719], [0.463, 0.179, 10.997], [0.359, 4.674, 5.576], [8.543, 2.341, 11.233], [9.82, 3.483, 7.598], [7.283, 1.358, 11.138], [0.684, 6.24, 7.786], [9.556, 7.138, 12.435], [0.181, 1.954, 5.564], [3.672, 9.9, 7.868], [10.036, 7.55, 10.118], [10.15, 7.222, 5.587], [4.526, 3.909, 9.504], [7.643, 7.976, 5.665], [10.272, 6.282, 9.193], [6.54, 6.491, 7.463], [8.519, 3.264, 5.295], [5.53, 0.151, 9.512], [4.444, 6.038, 14.97], [5.299, 6.483, 8.475], [2.772, 0.63, 7.266], [2.337, 4.483, 15.2], [9.285, 8.526, 11.458], [7.267, 3.893, 7.518], [9.726, 9.904, 8.736], [2.093, 3.723, 13.772], [4.418, 3.445, 7.967], [9.18, 8.419, 6.092], [9.658, 9.838, 5.416], [4.358, 3.107, 6.396], [4.987, 6.878, 5.384], [2.139, 1.494, 8.494], [2.091, 5.372, 11.034], [1.559, 10.446, 6.424], [4.831, 7.518, 12.259], [0.732, 6.16, 6.156], [6.57, 6.749, 5.875], [5.231, 8.0, 9.045], [3.713, 6.039, 6.047], [9.44, 8.628, 7.711], [3.912, 6.239, 7.651], [5.201, 2.717, 10.326], [4.485, 9.435, 9.205], [2.581, 6.887, 11.09], [8.556, 4.02, 8.472], [9.779, 0.637, 7.66], [4.895, 0.697, 11.971], [3.318, 5.639, 17.483], [2.232, 6.563, 5.654], [9.964, 1.534, 10.878], [5.36, 5.307, 9.598], [0.072, 9.507, 11.991], [8.542, 3.256, 9.866], [3.654, 5.068, 15.982], [7.074, 5.351, 5.224], [8.817, 5.601, 8.795], [0.701, 5.159, 10.126], [9.993, 3.36, 5.987], [1.961, 4.76, 12.492], [1.78, 1.088, 11.356], [3.708, 4.437, 5.699], [0.68, 10.127, 9.481], [3.584, 1.677, 6.307], [2.999, 4.225, 10.139], [7.146, 3.866, 5.893], [0.763, 2.864, 13.821], [3.525, 9.213, 10.499], [8.8, 9.665, 10.056], [3.449, 8.146, 11.732], [5.812, 2.971, 5.663], [0.74, 2.523, 19.792], [0.758, 6.571, 23.723], [7.761, 6.571, 23.716], [4.261, 10.452, 22.245], [6.01, 2.617, 23.346], [7.76, 10.454, 22.247], [6.01, 4.087, 21.953], [9.512, 6.616, 21.76], [9.509, 2.616, 23.352], [0.104, 2.371, 16.468], [4.426, 9.518, 18.249], [9.234, 7.771, 17.869], [1.062, 9.229, 18.581], [6.012, 6.615, 21.76], [9.511, 4.087, 21.961], [4.308, 4.089, 18.567], [3.073, 8.425, 19.234], [4.015, 5.435, 20.012], [7.461, 8.057, 16.883], [7.761, 5.202, 22.242], [7.756, 3.764, 23.773], [0.811, 5.261, 19.872], [0.761, 5.204, 22.248], [9.957, 0.449, 16.225], [8.071, 3.483, 16.008], [9.929, 5.212, 17.548], [0.505, 3.54, 18.08], [2.525, 1.529, 19.654], [3.02, 0.48, 14.797], [3.884, 8.877, 16.419], [2.507, 1.368, 21.763], [2.509, 9.34, 21.962], [9.563, 1.277, 19.707], [0.863, 0.098, 20.187], [0.635, 7.937, 20.099], [0.758, 10.454, 22.248], [6.012, 1.364, 21.762], [7.812, 4.433, 17.784], [2.506, 6.618, 21.764], [2.484, 0.197, 18.144], [4.26, 5.203, 22.244], [8.028, 9.117, 12.44], [4.262, 6.569, 23.718], [6.18, 8.652, 18.205], [9.509, 9.339, 21.956], [4.261, 3.762, 23.771], [4.391, 0.154, 20.09], [6.011, 9.336, 21.956], [5.913, 1.539, 19.63], [9.068, 2.88, 18.633], [8.134, 5.409, 19.74], [0.76, 1.322, 23.723], [9.918, 0.027, 18.191], [9.743, 6.541, 19.471], [2.51, 2.616, 23.348], [7.102, 6.09, 16.948], [7.759, 9.013, 23.773], [0.757, 9.014, 23.774], [6.453, 8.444, 14.968], [1.586, 7.172, 15.015], [2.406, 6.617, 19.546], [2.509, 7.866, 23.35], [4.261, 9.011, 23.772], [0.76, 3.764, 23.776], [8.209, 9.94, 16.173], [7.76, 1.321, 23.722], [5.272, 0.907, 17.766], [4.259, 1.32, 23.717], [2.51, 4.089, 21.959], [9.51, 1.367, 21.766], [6.011, 7.865, 23.346], [9.509, 7.865, 23.346], [9.042, 7.613, 15.065], [3.38, 2.761, 13.448], [1.096, 2.728, 9.683], [8.615, 3.154, 12.582], [3.177, 0.826, 12.846], [2.857, 9.068, 12.968], [1.242, 7.222, 17.828], [0.798, 9.454, 16.237], [9.344, 3.184, 14.517], [6.256, 3.391, 18.645], [9.859, 5.316, 14.514], [6.135, 0.867, 14.45], [7.679, 0.583, 20.054], [9.166, 1.031, 14.414], [5.802, 6.949, 13.903], [7.587, 10.133, 14.187], [2.533, 3.099, 18.169], [4.716, 1.638, 15.78], [0.078, 6.798, 16.21], [7.461, 5.989, 13.559], [2.468, 8.938, 15.146], [4.603, 3.783, 16.4], [4.217, 2.67, 20.012]]}, "structure_after_r2SCAN": {"cell_angstrom": [10.5, 10.5, 29.0], "elements": "Si Si Si Si O Si O O O O O O O O Si O Si O O O O Si Si O Si O Si Si O Si O Si O O Si O O Si Si O Si O O O Si O Si O O O O O O O O Si O O O Si O O O O O O Si O O O Si O O O O Hf Hf Hf O O Hf O Hf O Hf O O Hf O O Hf Hf O O Hf Hf O O Hf Hf O O O O Hf O O Hf O Hf O O Hf O O O O O O O Hf O O O O Hf Hf O O O O O Hf Hf O O O O O O O O Hf Hf O O Dy O Zr O O O Zr O O O O O Zr Zr O Dy Zr O Zr O O", "tags": "10110101010010101001100110010000001010010001110011011111001011010101111012222222211112211112212111111122111221212121221211121121221112221212222211111111111111111111111", "positions_angstrom": [[9.014, 6.259, 13.594], [0.029, 0.477, 6.215], [5.742, 1.184, 10.666], [0.428, 0.09, 10.951], [0.359, 4.674, 5.576], [8.536, 2.262, 11.163], [9.82, 3.483, 7.598], [7.279, 1.28, 11.121], [0.684, 6.24, 7.786], [9.604, 6.986, 12.287], [0.181, 1.954, 5.564], [3.672, 9.9, 7.868], [10.061, 7.553, 10.044], [10.15, 7.222, 5.587], [4.552, 3.893, 9.495], [7.643, 7.976, 5.665], [10.284, 6.251, 9.183], [6.54, 6.491, 7.463], [8.519, 3.264, 5.295], [5.582, 0.164, 9.41], [4.484, 5.79, 14.701], [5.299, 6.483, 8.475], [2.772, 0.63, 7.266], [2.356, 4.26, 15.092], [9.298, 8.415, 11.403], [7.267, 3.893, 7.518], [9.726, 9.904, 8.736], [2.186, 3.583, 13.607], [4.418, 3.445, 7.967], [9.18, 8.419, 6.092], [9.658, 9.838, 5.416], [4.358, 3.107, 6.396], [4.987, 6.878, 5.384], [2.139, 1.494, 8.494], [2.122, 5.336, 10.968], [1.559, 10.446, 6.424], [4.876, 7.442, 12.087], [0.732, 6.16, 6.156], [6.57, 6.749, 5.875], [5.286, 8.01, 9.004], [3.713, 6.039, 6.047], [9.44, 8.628, 7.711], [3.912, 6.239, 7.651], [5.254, 2.71, 10.301], [4.539, 9.441, 9.149], [2.612, 6.844, 10.918], [8.556, 4.02, 8.472], [9.779, 0.637, 7.66], [4.844, 0.612, 11.84], [3.48, 5.348, 17.27], [2.232, 6.563, 5.654], [9.948, 1.458, 10.805], [5.365, 5.304, 9.592], [0.056, 9.425, 11.963], [8.511, 3.2, 9.821], [3.767, 4.818, 15.757], [7.074, 5.351, 5.224], [8.817, 5.601, 8.795], [0.705, 5.118, 10.109], [9.993, 3.36, 5.987], [2.099, 4.736, 12.431], [1.754, 1.004, 11.262], [3.708, 4.437, 5.699], [0.696, 10.048, 9.44], [3.584, 1.677, 6.307], [3.013, 4.177, 10.089], [7.146, 3.866, 5.893], [0.907, 2.66, 13.459], [3.547, 9.187, 10.392], [8.81, 9.661, 10.04], [3.497, 8.076, 11.573], [5.812, 2.971, 5.663], [0.951, 2.156, 19.414], [0.952, 6.151, 23.339], [7.955, 6.151, 23.332], [4.454, 10.032, 21.862], [6.204, 2.197, 22.962], [7.954, 10.034, 21.863], [6.204, 3.667, 21.57], [9.706, 6.196, 21.377], [9.703, 2.196, 22.969], [0.228, 2.082, 16.087], [4.59, 9.153, 17.873], [9.427, 7.487, 17.618], [1.201, 8.864, 18.219], [6.205, 6.195, 21.376], [9.705, 3.667, 21.578], [4.492, 3.718, 18.278], [3.236, 8.065, 18.838], [4.219, 5.062, 19.686], [7.645, 7.741, 16.632], [7.955, 4.782, 21.859], [7.95, 3.344, 23.39], [1.011, 4.865, 19.44], [0.954, 4.784, 21.865], [10.089, 0.132, 15.872], [8.16, 3.202, 15.735], [10.083, 4.899, 17.207], [0.706, 3.239, 17.758], [2.713, 1.129, 19.278], [2.843, 0.292, 14.635], [4.065, 8.57, 16.009], [2.701, 0.948, 21.38], [2.703, 8.92, 21.578], [9.744, 0.954, 19.343], [1.038, -0.282, 19.801], [0.846, 7.538, 19.748], [0.952, 10.034, 21.865], [6.206, 0.944, 21.379], [7.964, 4.126, 17.521], [2.7, 6.198, 21.381], [2.638, -0.177, 17.727], [4.454, 4.783, 21.861], [7.986, 8.908, 12.311], [4.456, 6.149, 23.335], [6.353, 8.334, 17.945], [9.703, 8.919, 21.573], [4.455, 3.342, 23.388], [4.552, -0.232, 19.708], [6.205, 8.916, 21.572], [6.093, 1.154, 19.277], [9.278, 2.584, 18.29], [8.315, 5.041, 19.429], [0.953, 0.902, 23.34], [10.112, -0.25, 17.812], [9.929, 6.18, 19.153], [2.704, 2.196, 22.965], [7.236, 5.797, 16.7], [7.952, 8.593, 23.39], [0.951, 8.594, 23.39], [6.554, 8.181, 14.783], [1.678, 6.903, 14.616], [2.608, 6.255, 19.185], [2.703, 7.446, 22.966], [4.455, 8.591, 23.389], [0.954, 3.344, 23.392], [8.319, 9.692, 15.908], [7.954, 0.901, 23.339], [5.404, 0.558, 17.433], [4.453, 0.9, 23.334], [2.704, 3.669, 21.576], [9.703, 0.947, 21.383], [6.204, 7.445, 22.962], [9.703, 7.445, 22.963], [9.09, 7.294, 14.885], [3.513, 2.66, 13.34], [1.118, 2.673, 9.758], [8.652, 3.1, 12.479], [3.129, 0.752, 12.745], [2.86, 8.966, 12.777], [1.434, 6.878, 17.45], [0.836, 9.053, 15.91], [9.484, 2.933, 14.348], [6.432, 3.025, 18.328], [9.945, 5.061, 14.234], [5.972, 0.579, 14.299], [7.874, 0.228, 19.646], [9.169, 0.813, 14.131], [5.866, 6.746, 13.689], [7.521, 9.973, 14.025], [2.742, 2.684, 17.757], [4.558, 1.379, 15.637], [0.232, 6.501, 15.892], [7.498, 5.756, 13.301], [2.543, 8.653, 14.857], [4.739, 3.543, 16.102], [4.384, 2.284, 19.668]]}, "notes_on_the_results": {"known_limit": "Where our DFT code holds a lanthanide's 4f shell in the core, it uses pslibrary's PAW files with an added f projector. That projector was set by agreement with VASP, so a repeat in VASP isn't wholly independent. "}, "run_times": ["melt and quench of 2 cells with the learned potential PET-MAD, 64 runs (167 atoms): 2,020 to 5,222 s each on 4 vCPUs (AMD EPYC, Intel Xeon).", "r²SCAN relaxation in our DFT code, 128 runs (167 atoms): 122 to 805 s each on 16 vCPUs (AMD EPYC, Intel Xeon).", "HSE06 single point in our DFT code, 4 runs (167 atoms): 458 to 646 s each on 16 vCPUs (AMD EPYC)."]}